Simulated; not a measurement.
{"formula": "Ca4SbAsO", "space_group": "I4mm", "property": "spin–orbit splittings at the band edges", "method": {"name": "r²SCAN with spin–orbit coupling", "program": "dft", "known_error": "In our tests on 11 semiconductors with no atom heavier than tellurium, r²SCAN's split-off energies were typically 5% under the measured ones (in Carrier and Wei, arXiv:cond-mat/0403409), while its gaps are usually too narrow, and its spin splittings have had only one test against measurement (Sakano et al., arXiv:1205.3005)."}, "notes": ["The bands, and so the gap, were made self-consistent with spin–orbit coupling, with no atom moved.", "Coordinates of k are in the reciprocal axes of the conventional cell.", "The remaining notes are on the crystal's structure and ground state.", "The gap in r²SCAN is typically 20 to 30% too narrow, by our tests.", "With spin–orbit coupling a gap in r²SCAN is usually too narrow, so it needn't be nearer the real one than the gap without."], "values": {"r²SCAN_gap_without_the_coupling_eV": 1.5, "r²SCAN_gap_with_the_coupling_eV": 1.37, "valence_top_at": "Γ", "conduction_bottom_at": "zone-boundary point k = (0, 0, 1)", "valence_split_off_energy_eV": 0.39, "valence_spin_splitting_meV": 0, "valence_spin_splitting_coefficient_α_eV_Å": "under 0.05", "conduction_spin_splitting_meV": 0, "conduction_spin_splitting_coefficient_α_eV_Å": "under 0.05"}, "structure": {"cell": {"a": 4.594, "c": 16.121}, "sites": [["Ca", "2a", 0, 0, 0], ["Ca", "2a", 0, 0, 0.3458], ["Ca", "4b", 0, 0.5, 0.1581], ["Sb", "2a", 0, 0, 0.8026], ["As", "2a", 0, 0, 0.5286], ["O", "2a", 0, 0, 0.1462]], "relaxed_in": "r²SCAN", "starting_structure": "a calculated one, made by putting other elements into a structure from the Materials Project or the Crystallography Open Database and relaxing it with the learned potential PET-OMat"}, "ground_state": {"method": "r²SCAN", "program": "dft", "energy_above_hull_meV_per_atom": 1, "magnetic_order": "none"}, "notes_on_the_results": {"notes": ["Without the coupling, the valence edge at Γ has three levels within 203 meV. With it, the second pair of levels there lies 122 meV lower than the first, and the third 490 meV lower. That fits one threefold level which the crystal field has split, with a split-off energy of 390 meV, though the levels' orbitals weren't examined.", "Without the coupling, the conduction edge isn't a threefold level that lies clear of the other bands, so it gets no split-off energy.", "Spins at the valence edge: the band's two branches lie within 1 meV of each other. Near Γ they have no splitting that is linear in k, or one with a coefficient under 0.05 eV Å.", "Spins at the conduction edge: the band's two branches lie within 1 meV of each other. Near the zone-boundary point k = (0, 0, 1) they have no splitting that is linear in k, or one with a coefficient under 0.05 eV Å."]}, "run_times": {"this_property": ["r²SCAN+SOC single point with band energies (7 atoms, 75 k-points, with a search for the band edges over many further k-points): 15 s on 16 vCPUs (AMD EPYC)."]}}